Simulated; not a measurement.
{"series": "A molecule breaks one of a surface atom's bonds (the etchant: HF; the proton's relay: H₂O; the atom's end groups: H; the atom's bonds to the solid: 3; the kind of bond: one to the solid)", "what_changes": "the surface and its site, and where an atom has unlike bonds the one that breaks", "about": "These values are gathered from the members' own records, and the series may have further members that aren't given here. A pair of members is compared in the methods that have both. The methods disagree on it if two put it in opposite orders, each by more than any stated margin, and it's otherwise too close to tell if one is within that margin. Signs are counted likewise. A percentage is null where the mean size is within the margin. Agreement between methods doesn't show that they're right.", "quantities": [{"quantity": "the barrier from the lowest earlier minimum on the surface to the saddle, in eV", "methods_and_checks": ["Plane-wave PAW DFT on slabs in the DFT code, with no zero-point terms. A learned potential proposed the structures, r²SCAN+rVV10 converged them, and any other method is a single point on those. Where 17 saddles from the same search were set against experiments, mostly for small molecules on silicon and metals, r²SCAN+rVV10's energy from the gas was off by 0.38 eV on average (70% of their mean size), and too low in 16. Against seven measured activation energies of eliminations from silanes, halodisilanes and germanes in the gas, r²SCAN+rVV10 with zero-point terms was off by 0.18 eV on average (8%), and missed our mark on the changes between like reactions (0.28 eV off, or about 100% of their mean size). On those molecules ωB97M-V (7%) and CCSD(T) (5%) met our marks. The highest step of one atom's removal didn't predict the measured activation energies of eight whole etches of Si and SiO₂, and missed our mark. Three of those, all by halogens or their atoms, had a stage for which no path to a stable product was found, and the other five were off by 0.8 eV on average (about 80%). RPBE has no dispersion term, so can put a state that dispersion binds, as it does a large adsorbed molecule, far too high. The methods' agreement is therefore also counted without it. A value “on a cluster” is a hybrid's on the slab, corrected to the named method on a cluster that is cut from it, and so isn't independent of that hybrid's."], "members": [{"member": "Si(100)-(2×1), with one H on each dimer atom; site 1; (*Si)₂(*SiH)SiH; bond to *Si (a back bond)", "note": "Its own record lists a doubt.", "r²SCAN+rVV10": 1.5, "CCSD(T) on a cluster": 1.85, "HSE06-D3(BJ)": 1.53, "rev-vdW-DF2": 1.44, "RPBE": 1.62, "ωB97M-V": 1.73}, {"member": "Si(100)-(2×1), with one H on each dimer atom; site 1; (*Si)₂(*SiH)SiH; bond to *SiH (a dimer bond)", "note": "Its own record lists a doubt.", "r²SCAN+rVV10": 1.26, "CCSD(T) on a cluster": 1.5, "HSE06-D3(BJ)": 1.27, "rev-vdW-DF2": 1.22, "RPBE": 1.56, "ωB97M-V": 1.36}, {"member": "Si(111), with one H on each top Si atom; site 1; (*Si)₃SiH; bond to *Si (a back bond)", "r²SCAN+rVV10": 2.01, "CCSD(T) on a cluster": 2.5, "HSE06-D3(BJ)": 2.28, "rev-vdW-DF2": 1.96, "RPBE": 2.34, "ωB97M-V": 2.35}], "agreement": {"margin": 0.03, "all methods but CCSD(T) on a cluster and RPBE": {"on_each_member's_sign": {"agree": 3, "disagree": 0}, "on_each_pair's_order": {"agree": 3, "disagree": 0}}, "all methods": {"on_each_member's_sign": {"agree": 3, "disagree": 0}, "on_each_pair's_order": {"agree": 3, "disagree": 0}}, "HSE06-D3(BJ) against r²SCAN+rVV10": {"on_each_member's_sign": {"agree": 3, "disagree": 0}, "on_each_pair's_order": {"agree": 3, "disagree": 0}, "mean_difference": 0.103, "mean_absolute_difference_as_percent_of_the_mean_size": 6.5, "mean_absolute_difference_in_changes_between_members_as_percent_of_their_mean_size": 34.7}, "rev-vdW-DF2 against r²SCAN+rVV10": {"on_each_member's_sign": {"agree": 3, "disagree": 0}, "on_each_pair's_order": {"agree": 3, "disagree": 0}, "mean_difference": -0.05, "mean_absolute_difference_as_percent_of_the_mean_size": 3.1, "mean_absolute_difference_in_changes_between_members_as_percent_of_their_mean_size": 2.7}, "ωB97M-V against r²SCAN+rVV10": {"on_each_member's_sign": {"agree": 3, "disagree": 0}, "on_each_pair's_order": {"agree": 3, "disagree": 0}, "mean_difference": 0.223, "mean_absolute_difference_as_percent_of_the_mean_size": 14.0, "mean_absolute_difference_in_changes_between_members_as_percent_of_their_mean_size": 32.0}, "CCSD(T) on a cluster against r²SCAN+rVV10": {"on_each_member's_sign": {"agree": 3, "disagree": 0}, "on_each_pair's_order": {"agree": 3, "disagree": 0}, "mean_difference": 0.36, "mean_absolute_difference_as_percent_of_the_mean_size": 22.6, "mean_absolute_difference_in_changes_between_members_as_percent_of_their_mean_size": 33.3}, "RPBE against r²SCAN+rVV10": {"on_each_member's_sign": {"agree": 3, "disagree": 0}, "on_each_pair's_order": {"agree": 3, "disagree": 0}, "mean_difference": 0.25, "mean_absolute_difference_as_percent_of_the_mean_size": 15.7, "mean_absolute_difference_in_changes_between_members_as_percent_of_their_mean_size": 28.0}}}, {"quantity": "the largest rise on the whole way from the reactants to the products, any desorption included, in eV", "methods_and_checks": ["Plane-wave PAW DFT on slabs in the DFT code, with no zero-point terms. A learned potential proposed the structures, r²SCAN+rVV10 converged them, and any other method is a single point on those. Where 17 saddles from the same search were set against experiments, mostly for small molecules on silicon and metals, r²SCAN+rVV10's energy from the gas was off by 0.38 eV on average (70% of their mean size), and too low in 16. Against seven measured activation energies of eliminations from silanes, halodisilanes and germanes in the gas, r²SCAN+rVV10 with zero-point terms was off by 0.18 eV on average (8%), and missed our mark on the changes between like reactions (0.28 eV off, or about 100% of their mean size). On those molecules ωB97M-V (7%) and CCSD(T) (5%) met our marks. The highest step of one atom's removal didn't predict the measured activation energies of eight whole etches of Si and SiO₂, and missed our mark. Three of those, all by halogens or their atoms, had a stage for which no path to a stable product was found, and the other five were off by 0.8 eV on average (about 80%). RPBE has no dispersion term, so can put a state that dispersion binds, as it does a large adsorbed molecule, far too high. The methods' agreement is therefore also counted without it. A value “on a cluster” is a hybrid's on the slab, corrected to the named method on a cluster that is cut from it, and so isn't independent of that hybrid's."], "members": [{"member": "Si(100)-(2×1), with one H on each dimer atom; site 1; (*Si)₂(*SiH)SiH; bond to *Si (a back bond)", "note": "Its own record lists a doubt.", "r²SCAN+rVV10": 1.5, "CCSD(T) on a cluster": 1.85, "HSE06-D3(BJ)": 1.53, "rev-vdW-DF2": 1.44, "RPBE": 1.62, "ωB97M-V": 1.73}, {"member": "Si(100)-(2×1), with one H on each dimer atom; site 1; (*Si)₂(*SiH)SiH; bond to *SiH (a dimer bond)", "note": "Its own record lists a doubt.", "r²SCAN+rVV10": 1.26, "CCSD(T) on a cluster": 1.5, "HSE06-D3(BJ)": 1.27, "rev-vdW-DF2": 1.22, "RPBE": 1.56, "ωB97M-V": 1.36}, {"member": "Si(111), with one H on each top Si atom; site 1; (*Si)₃SiH; bond to *Si (a back bond)", "r²SCAN+rVV10": 2.01, "CCSD(T) on a cluster": 2.5, "HSE06-D3(BJ)": 2.28, "rev-vdW-DF2": 1.96, "RPBE": 2.34, "ωB97M-V": 2.35}], "agreement": {"margin": 0.03, "all methods but CCSD(T) on a cluster and RPBE": {"on_each_member's_sign": {"agree": 3, "disagree": 0}, "on_each_pair's_order": {"agree": 3, "disagree": 0}}, "all methods": {"on_each_member's_sign": {"agree": 3, "disagree": 0}, "on_each_pair's_order": {"agree": 3, "disagree": 0}}, "HSE06-D3(BJ) against r²SCAN+rVV10": {"on_each_member's_sign": {"agree": 3, "disagree": 0}, "on_each_pair's_order": {"agree": 3, "disagree": 0}, "mean_difference": 0.103, "mean_absolute_difference_as_percent_of_the_mean_size": 6.5, "mean_absolute_difference_in_changes_between_members_as_percent_of_their_mean_size": 34.7}, "rev-vdW-DF2 against r²SCAN+rVV10": {"on_each_member's_sign": {"agree": 3, "disagree": 0}, "on_each_pair's_order": {"agree": 3, "disagree": 0}, "mean_difference": -0.05, "mean_absolute_difference_as_percent_of_the_mean_size": 3.1, "mean_absolute_difference_in_changes_between_members_as_percent_of_their_mean_size": 2.7}, "ωB97M-V against r²SCAN+rVV10": {"on_each_member's_sign": {"agree": 3, "disagree": 0}, "on_each_pair's_order": {"agree": 3, "disagree": 0}, "mean_difference": 0.223, "mean_absolute_difference_as_percent_of_the_mean_size": 14.0, "mean_absolute_difference_in_changes_between_members_as_percent_of_their_mean_size": 32.0}, "CCSD(T) on a cluster against r²SCAN+rVV10": {"on_each_member's_sign": {"agree": 3, "disagree": 0}, "on_each_pair's_order": {"agree": 3, "disagree": 0}, "mean_difference": 0.36, "mean_absolute_difference_as_percent_of_the_mean_size": 22.6, "mean_absolute_difference_in_changes_between_members_as_percent_of_their_mean_size": 33.3}, "RPBE against r²SCAN+rVV10": {"on_each_member's_sign": {"agree": 3, "disagree": 0}, "on_each_pair's_order": {"agree": 3, "disagree": 0}, "mean_difference": 0.25, "mean_absolute_difference_as_percent_of_the_mean_size": 15.7, "mean_absolute_difference_in_changes_between_members_as_percent_of_their_mean_size": 28.0}}}, {"quantity": "the saddle's energy from the gas, in eV", "methods_and_checks": ["Plane-wave PAW DFT on slabs in the DFT code, with no zero-point terms. A learned potential proposed the structures, r²SCAN+rVV10 converged them, and any other method is a single point on those. Where 17 saddles from the same search were set against experiments, mostly for small molecules on silicon and metals, r²SCAN+rVV10's energy from the gas was off by 0.38 eV on average (70% of their mean size), and too low in 16. Against seven measured activation energies of eliminations from silanes, halodisilanes and germanes in the gas, r²SCAN+rVV10 with zero-point terms was off by 0.18 eV on average (8%), and missed our mark on the changes between like reactions (0.28 eV off, or about 100% of their mean size). On those molecules ωB97M-V (7%) and CCSD(T) (5%) met our marks. The highest step of one atom's removal didn't predict the measured activation energies of eight whole etches of Si and SiO₂, and missed our mark. Three of those, all by halogens or their atoms, had a stage for which no path to a stable product was found, and the other five were off by 0.8 eV on average (about 80%). RPBE has no dispersion term, so can put a state that dispersion binds, as it does a large adsorbed molecule, far too high. The methods' agreement is therefore also counted without it. A value “on a cluster” is a hybrid's on the slab, corrected to the named method on a cluster that is cut from it, and so isn't independent of that hybrid's."], "members": [{"member": "Si(100)-(2×1), with one H on each dimer atom; site 1; (*Si)₂(*SiH)SiH; bond to *Si (a back bond)", "note": "Its own record lists a doubt.", "r²SCAN+rVV10": 0.71, "CCSD(T) on a cluster": 1.17, "HSE06-D3(BJ)": 0.85, "rev-vdW-DF2": 0.77, "RPBE": 1.57, "ωB97M-V": 0.99}, {"member": "Si(100)-(2×1), with one H on each dimer atom; site 1; (*Si)₂(*SiH)SiH; bond to *SiH (a dimer bond)", "note": "Its own record lists a doubt.", "r²SCAN+rVV10": 0.54, "CCSD(T) on a cluster": 0.88, "HSE06-D3(BJ)": 0.64, "rev-vdW-DF2": 0.58, "RPBE": 1.35, "ωB97M-V": 0.7}, {"member": "Si(111), with one H on each top Si atom; site 1; (*Si)₃SiH; bond to *Si (a back bond)", "r²SCAN+rVV10": 1.33, "CCSD(T) on a cluster": 1.93, "HSE06-D3(BJ)": 1.65, "rev-vdW-DF2": 1.34, "RPBE": 2.15, "ωB97M-V": 1.72}], "agreement": {"margin": 0.03, "all methods but CCSD(T) on a cluster and RPBE": {"on_each_member's_sign": {"agree": 3, "disagree": 0}, "on_each_pair's_order": {"agree": 3, "disagree": 0}}, "all methods": {"on_each_member's_sign": {"agree": 3, "disagree": 0}, "on_each_pair's_order": {"agree": 3, "disagree": 0}}, "HSE06-D3(BJ) against r²SCAN+rVV10": {"on_each_member's_sign": {"agree": 3, "disagree": 0}, "on_each_pair's_order": {"agree": 3, "disagree": 0}, "mean_difference": 0.187, "mean_absolute_difference_as_percent_of_the_mean_size": 21.7, "mean_absolute_difference_in_changes_between_members_as_percent_of_their_mean_size": 27.8}, "rev-vdW-DF2 against r²SCAN+rVV10": {"on_each_member's_sign": {"agree": 3, "disagree": 0}, "on_each_pair's_order": {"agree": 3, "disagree": 0}, "mean_difference": 0.0367, "mean_absolute_difference_as_percent_of_the_mean_size": 4.3, "mean_absolute_difference_in_changes_between_members_as_percent_of_their_mean_size": 6.3}, "ωB97M-V against r²SCAN+rVV10": {"on_each_member's_sign": {"agree": 3, "disagree": 0}, "on_each_pair's_order": {"agree": 3, "disagree": 0}, "mean_difference": 0.277, "mean_absolute_difference_as_percent_of_the_mean_size": 32.2, "mean_absolute_difference_in_changes_between_members_as_percent_of_their_mean_size": 29.1}, "CCSD(T) on a cluster against r²SCAN+rVV10": {"on_each_member's_sign": {"agree": 3, "disagree": 0}, "on_each_pair's_order": {"agree": 3, "disagree": 0}, "mean_difference": 0.467, "mean_absolute_difference_as_percent_of_the_mean_size": 54.3, "mean_absolute_difference_in_changes_between_members_as_percent_of_their_mean_size": 32.9}, "RPBE against r²SCAN+rVV10": {"on_each_member's_sign": {"agree": 3, "disagree": 0}, "on_each_pair's_order": {"agree": 3, "disagree": 0}, "mean_difference": 0.83, "mean_absolute_difference_as_percent_of_the_mean_size": 96.5, "mean_absolute_difference_in_changes_between_members_as_percent_of_their_mean_size": 6.3}}}, {"quantity": "the adsorption energy, in eV", "methods_and_checks": ["Plane-wave PAW DFT on slabs in the DFT code, with no zero-point terms. A learned potential proposed the structures, r²SCAN+rVV10 converged them, and any other method is a single point on those. Where 17 saddles from the same search were set against experiments, mostly for small molecules on silicon and metals, r²SCAN+rVV10's energy from the gas was off by 0.38 eV on average (70% of their mean size), and too low in 16. Against seven measured activation energies of eliminations from silanes, halodisilanes and germanes in the gas, r²SCAN+rVV10 with zero-point terms was off by 0.18 eV on average (8%), and missed our mark on the changes between like reactions (0.28 eV off, or about 100% of their mean size). On those molecules ωB97M-V (7%) and CCSD(T) (5%) met our marks. The highest step of one atom's removal didn't predict the measured activation energies of eight whole etches of Si and SiO₂, and missed our mark. Three of those, all by halogens or their atoms, had a stage for which no path to a stable product was found, and the other five were off by 0.8 eV on average (about 80%). RPBE has no dispersion term, so can put a state that dispersion binds, as it does a large adsorbed molecule, far too high. The methods' agreement is therefore also counted without it. A value “on a cluster” is a hybrid's on the slab, corrected to the named method on a cluster that is cut from it, and so isn't independent of that hybrid's."], "members": [{"member": "Si(100)-(2×1), with one H on each dimer atom; site 1; (*Si)₂(*SiH)SiH; bond to *Si (a back bond)", "note": "Its own record lists a doubt.", "r²SCAN+rVV10": -0.78, "CCSD(T) on a cluster": -0.68, "HSE06-D3(BJ)": -0.68, "RPBE": -0.05, "ωB97M-V": -0.74}, {"member": "Si(100)-(2×1), with one H on each dimer atom; site 1; (*Si)₂(*SiH)SiH; bond to *SiH (a dimer bond)", "note": "Its own record lists a doubt.", "r²SCAN+rVV10": -0.72, "HSE06-D3(BJ)": -0.63, "rev-vdW-DF2": -0.64, "RPBE": -0.2}, {"member": "Si(111), with one H on each top Si atom; site 1; (*Si)₃SiH; bond to *Si (a back bond)", "r²SCAN+rVV10": -0.68, "CCSD(T) on a cluster": -0.57, "HSE06-D3(BJ)": -0.63, "rev-vdW-DF2": -0.62, "RPBE": -0.19, "ωB97M-V": -0.63}]}, {"quantity": "the reaction energy, in eV", "methods_and_checks": ["Plane-wave PAW DFT on slabs in the DFT code, with no zero-point terms. A learned potential proposed the structures, r²SCAN+rVV10 converged them, and any other method is a single point on those. Where 17 saddles from the same search were set against experiments, mostly for small molecules on silicon and metals, r²SCAN+rVV10's energy from the gas was off by 0.38 eV on average (70% of their mean size), and too low in 16. Against seven measured activation energies of eliminations from silanes, halodisilanes and germanes in the gas, r²SCAN+rVV10 with zero-point terms was off by 0.18 eV on average (8%), and missed our mark on the changes between like reactions (0.28 eV off, or about 100% of their mean size). On those molecules ωB97M-V (7%) and CCSD(T) (5%) met our marks. The highest step of one atom's removal didn't predict the measured activation energies of eight whole etches of Si and SiO₂, and missed our mark. Three of those, all by halogens or their atoms, had a stage for which no path to a stable product was found, and the other five were off by 0.8 eV on average (about 80%). RPBE has no dispersion term, so can put a state that dispersion binds, as it does a large adsorbed molecule, far too high. The methods' agreement is therefore also counted without it. A value “on a cluster” is a hybrid's on the slab, corrected to the named method on a cluster that is cut from it, and so isn't independent of that hybrid's."], "members": [{"member": "Si(100)-(2×1), with one H on each dimer atom; site 1; (*Si)₂(*SiH)SiH; bond to *Si (a back bond)", "note": "Its own record lists a doubt. It's to the lowest product found. The path's own is -0.51 eV in r²SCAN+rVV10. ", "r²SCAN+rVV10": -0.63, "CCSD(T) on a cluster": -0.53, "HSE06-D3(BJ)": -0.43, "rev-vdW-DF2": -0.55, "RPBE": -0.17, "ωB97M-V": -0.65}, {"member": "Si(100)-(2×1), with one H on each dimer atom; site 1; (*Si)₂(*SiH)SiH; bond to *SiH (a dimer bond)", "note": "Its own record lists a doubt.", "r²SCAN+rVV10": -1.25, "CCSD(T) on a cluster": -1.21, "HSE06-D3(BJ)": -1.08, "rev-vdW-DF2": -1.15, "RPBE": -0.75, "ωB97M-V": -1.29}, {"member": "Si(111), with one H on each top Si atom; site 1; (*Si)₃SiH; bond to *Si (a back bond)", "note": "It's to the lowest product found. The path's own is -0.32 eV in r²SCAN+rVV10. ", "r²SCAN+rVV10": -0.43, "CCSD(T) on a cluster": -0.31, "HSE06-D3(BJ)": -0.24, "rev-vdW-DF2": -0.35, "RPBE": 0.07, "ωB97M-V": -0.45}], "agreement": {"margin": 0.03, "all methods but CCSD(T) on a cluster and RPBE": {"on_each_member's_sign": {"agree": 3, "disagree": 0}, "on_each_pair's_order": {"agree": 3, "disagree": 0}}, "all methods": {"on_each_member's_sign": {"agree": 2, "disagree": 1}, "on_each_pair's_order": {"agree": 3, "disagree": 0}}, "HSE06-D3(BJ) against r²SCAN+rVV10": {"on_each_member's_sign": {"agree": 3, "disagree": 0}, "on_each_pair's_order": {"agree": 3, "disagree": 0}, "mean_difference": 0.187, "mean_absolute_difference_as_percent_of_the_mean_size": 24.2, "mean_absolute_difference_in_changes_between_members_as_percent_of_their_mean_size": 3.7}, "rev-vdW-DF2 against r²SCAN+rVV10": {"on_each_member's_sign": {"agree": 3, "disagree": 0}, "on_each_pair's_order": {"agree": 3, "disagree": 0}, "mean_difference": 0.0867, "mean_absolute_difference_as_percent_of_the_mean_size": 11.3, "mean_absolute_difference_in_changes_between_members_as_percent_of_their_mean_size": 2.4}, "ωB97M-V against r²SCAN+rVV10": {"on_each_member's_sign": {"agree": 3, "disagree": 0}, "on_each_pair's_order": {"agree": 3, "disagree": 0}, "mean_difference": -0.0267, "mean_absolute_difference_as_percent_of_the_mean_size": 3.5, "mean_absolute_difference_in_changes_between_members_as_percent_of_their_mean_size": 2.4}, "CCSD(T) on a cluster against r²SCAN+rVV10": {"on_each_member's_sign": {"agree": 3, "disagree": 0}, "on_each_pair's_order": {"agree": 3, "disagree": 0}, "mean_difference": 0.0867, "mean_absolute_difference_as_percent_of_the_mean_size": 11.3, "mean_absolute_difference_in_changes_between_members_as_percent_of_their_mean_size": 9.8}, "RPBE against r²SCAN+rVV10": {"on_each_member's_sign": {"agree": 2, "disagree": 1}, "on_each_pair's_order": {"agree": 3, "disagree": 0}, "mean_difference": 0.487, "mean_absolute_difference_as_percent_of_the_mean_size": 63.2, "mean_absolute_difference_in_changes_between_members_as_percent_of_their_mean_size": 4.9}}}]}